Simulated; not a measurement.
{"series": "As on In's site in different crystals, at a charge of 0, as a scatterer of heat", "what_changes": "the host, in order of its own conductivity", "about": "These values are gathered from the members' own records, and the series may have further members that aren't given here. A pair of members is compared in the methods that have both. The methods disagree on it if two put it in opposite orders, each by more than any stated margin, and it's otherwise too close to tell if one is within that margin. Signs are counted likewise. A percentage is null where the mean size is within the margin. Agreement between methods doesn't show that they're right.", "quantities": [{"quantity": "the thermal resistivity that 1e20 defects per cm³ add at 300 K, in m K/kW", "methods_and_checks": ["Each value is from VASP's force constants in that method, our T-matrix for one defect, and phono3py's Boltzmann equation, with our own sum over the three lowest branches. HSE06 and PBEsol take part of their force constants from r²SCAN, so the three aren't independent. Scattering by free carriers is left out, and for dopants that give them the measured added resistivity is typically four times r²SCAN's. For other impurities r²SCAN's is typically off by a factor of 1.6, either way. Both missed our pass mark of 1.5. Defects nearly always lower the conductivity, so the tally of signs says little here."], "members": [{"member": "ordered InGaZnO4", "r²SCAN": 7.73, "HSE06": 7.32, "PBEsol": 8.18}, {"member": "InP", "r²SCAN": 45.2, "HSE06": 45.5, "PBEsol": 45.7}], "agreement": {"all methods": {"on_each_member's_sign": {"agree": 2, "disagree": 0}, "on_each_pair's_order": {"agree": 1, "disagree": 0}}, "HSE06 against r²SCAN": {"on_each_member's_sign": {"agree": 2, "disagree": 0}, "on_each_pair's_order": {"agree": 1, "disagree": 0}, "mean_difference": -0.055, "mean_absolute_difference_as_percent_of_the_mean_size": 1.3, "mean_absolute_difference_in_changes_between_members_as_percent_of_their_mean_size": 1.9}, "PBEsol against r²SCAN": {"on_each_member's_sign": {"agree": 2, "disagree": 0}, "on_each_pair's_order": {"agree": 1, "disagree": 0}, "mean_difference": 0.475, "mean_absolute_difference_as_percent_of_the_mean_size": 1.8, "mean_absolute_difference_in_changes_between_members_as_percent_of_their_mean_size": 0.1}}}, {"quantity": "the fall in the conductivity, as a mean over directions, at 300 K with 1e20 defects per cm³, in per cent", "methods_and_checks": ["Each value is from VASP's force constants in that method, our T-matrix for one defect, and phono3py's Boltzmann equation, with our own sum over the three lowest branches. HSE06 and PBEsol take part of their force constants from r²SCAN, so the three aren't independent. Scattering by free carriers is left out, and for dopants that give them the measured added resistivity is typically four times r²SCAN's. For other impurities r²SCAN's is typically off by a factor of 1.6, either way. Both missed our pass mark of 1.5. Defects nearly always lower the conductivity, so the tally of signs says little here."], "members": [{"member": "ordered InGaZnO4", "r²SCAN": 16.0, "HSE06": 15.7, "PBEsol": 16.0}, {"member": "InP", "r²SCAN": 74.1, "HSE06": 76.1, "PBEsol": 70.6}], "agreement": {"margin": 1.0, "all methods": {"on_each_member's_sign": {"agree": 2, "disagree": 0}, "on_each_pair's_order": {"agree": 1, "disagree": 0}}, "HSE06 against r²SCAN": {"on_each_member's_sign": {"agree": 2, "disagree": 0}, "on_each_pair's_order": {"agree": 1, "disagree": 0}, "mean_difference": 0.85, "mean_absolute_difference_as_percent_of_the_mean_size": 2.6, "mean_absolute_difference_in_changes_between_members_as_percent_of_their_mean_size": 4.0}, "PBEsol against r²SCAN": {"on_each_member's_sign": {"agree": 2, "disagree": 0}, "on_each_pair's_order": {"agree": 1, "disagree": 0}, "mean_difference": -1.75, "mean_absolute_difference_as_percent_of_the_mean_size": 3.9, "mean_absolute_difference_in_changes_between_members_as_percent_of_their_mean_size": 6.0}}}, {"quantity": "the guest's mean stiffness against being moved alone, as a change in per cent from that of the atom that it replaces", "methods_and_checks": ["Each value is from VASP's force constants in that method, our T-matrix for one defect, and phono3py's Boltzmann equation, with our own sum over the three lowest branches. HSE06 and PBEsol take part of their force constants from r²SCAN, so the three aren't independent. Scattering by free carriers is left out, and for dopants that give them the measured added resistivity is typically four times r²SCAN's. For other impurities r²SCAN's is typically off by a factor of 1.6, either way. Both missed our pass mark of 1.5."], "members": [{"member": "ordered InGaZnO4", "r²SCAN": -18.0, "HSE06": -3.0, "PBEsol": -33.0}, {"member": "InP", "r²SCAN": -22.0, "HSE06": -17.0, "PBEsol": -16.0}], "agreement": {"margin": 2.0, "all methods": {"on_each_member's_sign": {"agree": 2, "disagree": 0}, "on_each_pair's_order": {"agree": 0, "disagree": 1}}, "HSE06 against r²SCAN": {"on_each_member's_sign": {"agree": 2, "disagree": 0}, "on_each_pair's_order": {"agree": 1, "disagree": 0}, "mean_difference": 10.0, "mean_absolute_difference_as_percent_of_the_mean_size": 50.0, "mean_absolute_difference_in_changes_between_members_as_percent_of_their_mean_size": 250.0}, "PBEsol against r²SCAN": {"on_each_member's_sign": {"agree": 2, "disagree": 0}, "on_each_pair's_order": {"agree": 0, "disagree": 1}, "mean_difference": -4.5, "mean_absolute_difference_as_percent_of_the_mean_size": 52.5, "mean_absolute_difference_in_changes_between_members_as_percent_of_their_mean_size": 525.0}}}]}